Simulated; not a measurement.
{"formula": "SrCa2PdO5", "space_group": "Immm", "property": "band gap under pressure", "method": {"name": "r²SCAN, from cells of slightly less and more volume with the shape and atoms relaxed, at 0 K", "program": "dft", "known_error": "In our tests of r²SCAN on nine mostly stiff crystals without moments, the gap's dE/d ln V was on average 1.0 eV from the measured one and its dE/dP 7 meV per GPa, though a soft crystal's error per GPa can be many times that."}, "caution": "The crystal's structure or ground state is in some doubt; see the notes after the results.", "values": {"gap_slope_with_pressure_meV_per_GPa": 12.6, "gap_slope_with_log_volume_eV": -1.61, "least_direct_gap_slope_with_log_volume_eV": -2.9, "hydrostatic_bulk_modulus_GPa": 127}, "structure": {"cell": {"a": 3.834, "b": 5.657, "c": 11.134}, "sites": [["Sr", "2a", 0, 0, 0], ["Ca", "4j", 0.5, 0, 0.2899], ["Pd", "2c", 0.5, 0.5, 0], ["O", "2d", 0.5, 0, 0.5], ["O", "8l", 0, 0.2427, 0.3677]], "relaxed_in": "r²SCAN", "starting_structure": "a calculated one from the Alexandria database"}, "ground_state": {"method": "r²SCAN", "program": "dft", "energy_above_hull_meV_per_atom": 58, "band_gap_eV": 0.12, "magnetic_order": "none"}, "notes_on_the_results": {"notes": ["With 1% less and more volume (steps of 0.01 in ln V), and the shape and atoms relaxed, the pressure changes by +1.30 and −1.25 GPa, which is a bulk modulus of 127 GPa. Each 1% of volume changes a by 0.31%, b by 0.40% and c by 0.29%.", "The r²SCAN gap changes by +16 meV when squeezed and by −16 meV when stretched, so dE/d ln V is −1.61 eV and dE/dP is 12.6 meV per GPa.", "The least direct gap changes by +29 meV when squeezed and by −29 meV when stretched, so its dE/d ln V is −2.90 eV and its dE/dP is 22.8 meV per GPa.", "The remaining notes are on the crystal's structure and ground state.", "In r²SCAN, a gap as narrow as this crystal's is often half the real one, or less."]}, "run_times": {"this_property": ["r²SCAN relaxation in a fixed cell, 6 runs (9 atoms, 320 k-points): from 6 s to 7 s (both of those: 4 steps) on 16 vCPUs (AMD EPYC), summing to 39 s.", "r²SCAN single point with band energies, 3 runs (9 atoms, 192 k-points, bands at 176 k-points): 19 to 21 s each on 4 vCPUs (Intel Xeon), summing to 60 s.", "Together these used 14 vCPU-minutes."]}}